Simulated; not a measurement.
{"material": "amorphous SiO₂/largely crystalline HfO₂ with an oxide layer of 50% Ca and 50% Mg, at 10.9×10¹⁴ cations/cm²", "family": "thinner and thicker dipole layers between amorphous silica and largely crystalline hafnia", "design": {"dopant": "Ca", "codopant": "Mg", "share": 50, "cations": 12}, "added_cations_1e14_per_cm2": {"Ca": 5.44, "Mg": 5.44}, "method": "Learned potentials made this structure. NEP89 quenched the two films, and PET-MAD relaxed them, and then, with every mass set to 25 u, melted the middle of the stack at 5000 K, held it at 3200 K for 4.5 ps, cooled it to 1400 K in 9 ps and then to 100 K, and relaxed it. r²SCAN at 500 eV (PAW, Γ point, dipole correction) then relaxed it for up to 12 steps, towards 0.12 eV/Å. Atoms tagged 0 stayed where the potentials put them, and those tagged 2 moved as one body. The undoped stacks' and crystalline oxides' values were calculated beforehand in the DFT code, with the same PAW files. A threshold shift is the vacuum step of a blank, which is the same stack with a layer of HfO₂, less this stack's. The blank's layer has as many cations as this one. What HSE06 adds to the blank is taken from a blank with eight. No cell was tested for whether bonds still join the silica to the hafnia.", "check_against_measurements": "At this dose the method failed its check. With La, Al and Y, mean shifts from the blank were 0.37 V off, where predicting no shift gives 0.29, though the three came out in the measured order. From the stack with no layer, which wasn't the check's zero, they were 0.20 V off. The measured values were interpolated or scaled from other doses, and the other elements and quantities are unchecked at this one. No measured shift was compared for Ca. Measured with Mg alone, in other stacks: −0.2 V (Ritzenthaler et al., ICICDT 2015) and −0.5 V (Sato et al., VLSI Symposium 2008), both at unknown doses.", "limits": "There is no silicon channel, gate metal or fixed charge, and the layer was put at the interface by hand. The potentials have no explicit long-range electrostatics. PET-MAD's energies favour large dipoles more than r²SCAN's do, so it probably exaggerates differences between layers. The slab's free faces can set its gap. The melt's height is fixed by an assumed volume for each oxide, which the added thickness mostly repeats.", "note": "This is one small glass. Its step scatters from glass to glass by 0.6 to 1.2 V, depending on the layer, so only the mean of many is a prediction. A state's shares are as the DFT code divides it among the atoms, and another division would give other shares.", "zero_of_the_shifts": "The blank only adds HfO₂ to HfO₂, which should shift nothing, yet its vacuum step lies 0.41 ± 0.05 V from that of the stack with no layer, for an unknown cause. So the zero of these shifts is unsure by about that much, and those from the blank were mostly more negative than the measured ones.", "threshold_shift_of_all_cells_V": {"mean": -1.0, "standard_error": 0.08, "cells": 127, "mean_from_the_stack_with_no_layer": -0.579}, "r2SCAN": {"vacuum_step_hafnia_less_silica_eV": 1.608, "slab_gap_eV": 2.5, "highest_filled_state_shares": {"Si": 0.0, "O": 0.95, "Hf": 0.04, "Mg": 0.0, "Ca": 0.0}, "lowest_empty_state_shares": {"Si": 0.2, "O": 0.68, "Hf": 0.02, "Mg": 0.02, "Ca": 0.07}, "threshold_shift_V": -3.266, "largest_force_left_eV_per_angstrom": 0.057, "dopants": {"Ca": {"effective_coordination_number": 4.5, "oxygen_bond_angstrom": 2.317, "share_of_its_oxygens_on_Si": 0.31, "share_of_its_oxygens_on_Hf": 0.58}, "Mg": {"effective_coordination_number": 4.38, "oxygen_bond_angstrom": 1.994, "share_of_its_oxygens_on_Si": 0.5, "share_of_its_oxygens_on_Hf": 0.4}}, "Si_O_Si_bridges": 43, "oxygens_on_one_Si": 10, "O_O_bonds": 0}, "structure_from_the_learned_potentials": {"cell_angstrom": [10.5, 10.5, 29.0], "elements": "Si O Si Si Si O O O O Si O O Si O O O O O Si O O Si O O Si Si O Si O Si O O O O Si O O Si O Si O O O Si Si O Si Si Si O Si O O O Si O O O O O O O O Si O O O O O Si O O Hf O Hf O O O O O O Hf O O O Hf Hf O Hf O O Hf Hf Hf O O Hf O Hf O O Hf Hf Hf O Hf O O O Hf O O Hf Hf Hf O O O O O O Hf O O Hf O O O O O O O O O O Hf O O Hf Hf O O O O Mg Ca O Ca Ca O O Mg Ca Mg Mg O O O O Mg O O O Ca Ca Mg O O", "tags": "000010011100010000011100110110011101101110000110110000111001101111001000221212122212212122222111211121122122221122122121122111222221111112111111111111111111111111111111", "positions_angstrom": [[8.664, 9.329, 6.186], [10.185, 8.838, 6.125], [7.684, 6.596, 6.039], [7.259, 2.282, 8.465], [9.126, 7.93, 11.071], [2.057, 10.131, 6.107], [5.978, 1.662, 7.671], [2.106, 6.096, 11.184], [6.044, 9.651, 12.676], [2.74, 2.342, 9.069], [9.453, 3.037, 5.192], [3.985, 9.291, 7.582], [4.941, 5.082, 6.212], [10.307, 0.294, 9.369], [10.035, 4.465, 7.441], [1.264, 8.725, 8.171], [8.048, 9.364, 7.706], [1.68, 3.224, 8.239], [7.469, 8.053, 8.506], [0.967, 0.73, 12.61], [3.606, 7.45, 9.651], [2.198, 0.616, 11.51], [6.226, 5.941, 5.696], [8.746, 0.332, 5.576], [5.14, 4.353, 9.162], [3.692, 6.469, 10.954], [8.416, 2.32, 7.35], [9.14, 0.738, 10.428], [4.143, 3.111, 9.21], [5.539, 1.998, 6.126], [4.389, 0.881, 5.855], [0.043, 8.399, 10.447], [9.615, 6.324, 10.984], [7.891, 1.448, 9.677], [3.386, 0.126, 6.897], [2.258, 1.968, 10.584], [0.422, 4.638, 9.886], [2.026, 5.938, 6.06], [8.74, 9.949, 11.287], [5.127, 10.441, 11.555], [6.71, 3.713, 9.18], [6.88, 1.986, 5.203], [7.811, 8.13, 5.438], [4.512, 8.522, 8.884], [0.859, 4.606, 8.356], [9.578, 2.005, 11.463], [10.149, 1.675, 13.038], [1.22, 8.806, 6.549], [0.578, 5.568, 11.227], [4.748, 5.245, 10.474], [9.922, 4.499, 5.812], [8.8, 5.603, 5.417], [1.813, 5.718, 7.661], [5.887, 7.891, 8.365], [8.234, 7.33, 14.241], [0.192, 4.714, 12.492], [5.849, 1.408, 11.649], [4.932, 5.23, 7.816], [3.539, 5.602, 5.594], [2.03, 9.921, 10.427], [8.353, 8.816, 14.911], [0.9, 5.006, 5.296], [4.959, 9.656, 10.109], [0.783, 9.469, 9.527], [7.864, 7.907, 10.042], [8.688, 7.857, 12.657], [4.967, 3.49, 5.902], [1.839, 7.519, 5.807], [3.618, 0.24, 12.196], [8.409, 1.913, 5.779], [7.998, 6.759, 7.654], [3.024, 1.074, 8.14], [6.214, 5.242, 22.282], [7.326, 3.492, 21.991], [4.527, 10.427, 19.64], [10.047, 10.489, 21.794], [1.165, 5.327, 15.863], [7.656, 1.742, 23.805], [1.063, 8.451, 16.44], [4.847, 1.739, 23.757], [10.046, 3.484, 21.79], [3.55, 10.489, 23.38], [3.408, 5.267, 20.019], [2.077, 10.488, 21.988], [7.327, 10.494, 21.992], [1.878, 8.694, 18.343], [0.962, 1.739, 22.271], [5.907, 5.189, 20.055], [0.964, 8.739, 22.273], [2.405, 8.74, 23.803], [2.405, 1.742, 23.797], [8.802, 3.489, 23.378], [0.964, 5.238, 22.272], [9.807, 3.45, 19.613], [8.447, 10.495, 17.974], [4.222, 8.591, 15.125], [6.215, 8.743, 22.28], [4.32, 6.905, 12.351], [9.688, 6.979, 19.697], [8.747, 5.241, 19.727], [4.798, 10.492, 21.797], [4.596, 6.988, 19.632], [1.963, 5.218, 18.636], [8.801, 10.491, 23.38], [7.658, 5.24, 23.808], [2.059, 1.724, 18.234], [10.099, 1.74, 23.75], [4.848, 5.24, 23.756], [2.076, 6.989, 21.99], [6.211, 1.742, 22.281], [2.863, 1.931, 16.338], [3.335, 3.83, 17.933], [3.55, 6.988, 23.382], [3.548, 3.489, 23.38], [9.853, 0.035, 19.686], [10.044, 6.988, 21.79], [4.848, 8.739, 23.753], [3.438, 8.688, 19.873], [2.405, 5.239, 23.802], [0.637, 0.146, 18.058], [5.967, 1.754, 20.132], [8.804, 6.989, 23.381], [7.658, 8.745, 23.807], [0.706, 1.7, 20.111], [4.641, 3.563, 19.619], [0.821, 3.455, 18.175], [4.797, 6.989, 21.797], [10.1, 5.237, 23.747], [4.797, 3.489, 21.798], [2.077, 3.491, 21.985], [10.1, 8.734, 23.749], [8.497, 3.213, 18.021], [8.621, 8.773, 19.956], [0.684, 8.804, 20.032], [5.853, 3.173, 17.931], [6.785, 1.904, 13.358], [0.635, 6.794, 18.333], [7.326, 6.993, 21.997], [7.264, 1.707, 18.533], [7.222, 8.745, 18.48], [3.474, 1.766, 19.666], [5.931, 7.198, 18.129], [5.965, 8.8, 20.143], [3.117, 6.939, 18.032], [2.322, 3.784, 15.885], [4.318, 0.032, 16.024], [4.035, 4.606, 15.204], [9.912, 9.994, 16.219], [8.583, 4.171, 11.206], [9.247, 6.25, 14.869], [5.887, 10.468, 18.064], [10.435, 4.702, 14.403], [3.061, 6.861, 15.735], [5.234, 8.137, 13.618], [10.37, 6.807, 16.498], [8.641, 7.342, 17.809], [6.71, 6.84, 14.055], [3.156, 10.316, 18.018], [0.705, 5.129, 20.21], [4.72, 3.11, 16.316], [5.706, 1.896, 14.952], [0.006, 2.722, 14.162], [8.653, 1.679, 20.015], [5.388, 5.098, 13.512], [7.232, 5.237, 18.112], [8.025, 9.671, 13.096], [8.705, 0.966, 13.614], [7.142, 3.724, 12.875]]}, "structure_after_r2SCAN": {"cell_angstrom": [10.5, 10.5, 29.0], "elements": "Si O Si Si Si O O O O Si O O Si O O O O O Si O O Si O O Si Si O Si O Si O O O O Si O O Si O Si O O O Si Si O Si Si Si O Si O O O Si O O O O O O O O Si O O O O O Si O O Hf O Hf O O O O O O Hf O O O Hf Hf O Hf O O Hf Hf Hf O O Hf O Hf O O Hf Hf Hf O Hf O O O Hf O O Hf Hf Hf O O O O O O Hf O O Hf O O O O O O O O O O Hf O O Hf Hf O O O O Mg Ca O Ca Ca O O Mg Ca Mg Mg O O O O Mg O O O Ca Ca Mg O O", "tags": "000010011100010000011100110110011101101110000110110000111001101111001000221212122212212122222111211121122122221122122121122111222221111112111111111111111111111111111111", "positions_angstrom": [[8.664, 9.329, 6.186], [10.185, 8.838, 6.125], [7.684, 6.596, 6.039], [7.259, 2.282, 8.465], [9.163, 7.895, 11.014], [2.057, 10.131, 6.107], [5.978, 1.662, 7.671], [2.06, 6.037, 11.063], [6.086, 9.651, 12.603], [2.739, 2.34, 9.067], [9.453, 3.037, 5.192], [3.985, 9.291, 7.582], [4.941, 5.082, 6.212], [10.351, 0.296, 9.348], [10.035, 4.465, 7.441], [1.264, 8.725, 8.171], [8.048, 9.364, 7.706], [1.68, 3.224, 8.239], [7.469, 8.053, 8.506], [1.015, 0.603, 12.532], [3.577, 7.416, 9.554], [2.264, 0.577, 11.475], [6.226, 5.941, 5.696], [8.746, 0.332, 5.576], [5.135, 4.337, 9.145], [3.632, 6.448, 10.863], [8.416, 2.32, 7.35], [9.183, 0.738, 10.409], [4.149, 3.094, 9.176], [5.539, 1.998, 6.126], [4.389, 0.881, 5.855], [0.087, 8.426, 10.474], [9.63, 6.306, 10.827], [7.963, 1.514, 9.669], [3.386, 0.126, 6.897], [2.28, 1.953, 10.576], [0.381, 4.541, 9.863], [2.026, 5.938, 6.06], [8.72, 9.958, 11.225], [5.167, 10.435, 11.497], [6.704, 3.719, 9.144], [6.88, 1.986, 5.203], [7.811, 8.13, 5.438], [4.512, 8.522, 8.884], [0.859, 4.606, 8.356], [9.646, 1.969, 11.453], [10.248, 1.574, 12.994], [1.22, 8.806, 6.549], [0.542, 5.513, 11.168], [4.721, 5.221, 10.444], [9.922, 4.499, 5.812], [8.8, 5.603, 5.417], [1.813, 5.718, 7.661], [5.887, 7.891, 8.365], [8.118, 7.182, 14.054], [0.104, 4.663, 12.408], [5.896, 1.384, 11.463], [4.932, 5.23, 7.816], [3.539, 5.602, 5.594], [2.113, 9.906, 10.362], [8.116, 8.639, 14.777], [0.9, 5.006, 5.296], [4.962, 9.623, 10.078], [0.818, 9.473, 9.531], [7.875, 7.91, 10.024], [8.771, 7.824, 12.578], [4.967, 3.49, 5.902], [1.839, 7.519, 5.807], [3.678, 0.236, 12.16], [8.409, 1.913, 5.779], [7.998, 6.759, 7.654], [3.024, 1.074, 8.14], [6.172, 4.997, 21.71], [7.283, 3.248, 21.419], [4.501, 10.203, 19.102], [10.004, 10.245, 21.222], [1.08, 5.132, 15.594], [7.614, 1.498, 23.233], [0.991, 8.237, 15.887], [4.805, 1.495, 23.185], [10.004, 3.24, 21.217], [3.507, 10.245, 22.808], [3.353, 5.043, 19.403], [2.035, 10.244, 21.416], [7.285, 10.25, 21.42], [1.852, 8.477, 17.853], [0.92, 1.494, 21.698], [5.858, 4.963, 19.492], [0.922, 8.495, 21.701], [2.363, 8.496, 23.231], [2.362, 1.497, 23.224], [8.759, 3.245, 22.806], [0.921, 4.994, 21.699], [9.765, 3.216, 19.037], [8.408, 10.275, 17.423], [4.1, 8.438, 14.801], [6.172, 8.499, 21.708], [4.223, 6.906, 12.241], [9.613, 6.756, 19.182], [8.706, 4.998, 19.172], [4.756, 10.248, 21.225], [4.548, 6.737, 19.05], [1.887, 4.981, 18.012], [8.759, 10.247, 22.808], [7.616, 4.996, 23.235], [2.007, 1.501, 17.756], [10.057, 1.496, 23.178], [4.806, 4.996, 23.184], [2.034, 6.745, 21.417], [6.169, 1.498, 21.708], [2.751, 1.667, 15.782], [3.242, 3.512, 17.427], [3.508, 6.744, 22.809], [3.505, 3.245, 22.808], [9.787, -0.198, 19.146], [10.002, 6.744, 21.218], [4.805, 8.494, 23.181], [3.39, 8.443, 19.31], [2.362, 4.995, 23.23], [0.604, -0.11, 17.54], [5.925, 1.495, 19.56], [8.761, 6.745, 22.809], [7.615, 8.501, 23.235], [0.664, 1.475, 19.533], [4.578, 3.336, 19.094], [0.736, 3.186, 17.56], [4.754, 6.745, 21.224], [10.057, 4.993, 23.174], [4.754, 3.245, 21.226], [2.034, 3.247, 21.413], [10.057, 8.49, 23.177], [8.448, 2.982, 17.409], [8.556, 8.551, 19.393], [0.636, 8.609, 19.506], [5.785, 2.974, 17.404], [6.878, 1.809, 13.183], [0.619, 6.643, 17.891], [7.284, 6.748, 21.425], [7.211, 1.488, 17.966], [7.168, 8.518, 17.9], [3.434, 1.538, 19.167], [5.895, 6.958, 17.545], [5.918, 8.567, 19.55], [3.072, 6.712, 17.444], [2.044, 3.424, 15.258], [4.252, -0.108, 15.605], [3.794, 4.343, 14.644], [9.927, 9.866, 15.767], [8.601, 4.116, 11.107], [9.099, 6.068, 14.623], [5.842, 10.256, 17.485], [10.251, 4.555, 14.297], [2.846, 6.716, 15.196], [5.26, 8.042, 13.446], [10.277, 6.684, 16.148], [8.596, 7.085, 17.296], [6.654, 6.662, 13.673], [3.108, 10.122, 17.523], [0.672, 4.838, 19.609], [4.498, 2.958, 15.901], [5.693, 1.807, 14.623], [0.216, 2.64, 14.059], [8.601, 1.468, 19.435], [5.282, 4.924, 13.201], [7.187, 4.996, 17.592], [8.037, 9.589, 13.035], [8.853, 0.847, 13.603], [7.21, 3.636, 12.732]]}, "run_times": ["melt and quench of 2 cells with the learned potential PET-MAD, 64 runs (168 atoms): 3,122 to 6,261 s each on 4 vCPUs (AMD EPYC, Intel Xeon).", "r²SCAN relaxation, 127 runs (168 atoms): 114 to 1,164 s each on 16 vCPUs (AMD EPYC, Intel Xeon).", "HSE06 single point, 4 runs (168 atoms): 612 to 856 s each on 16 vCPUs (AMD EPYC, Intel Xeon)."]}